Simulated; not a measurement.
{"formula": "SrPbMn2Cl8", "space_group": "I-4m2", "property": "Bader charges", "method": {"name": "r²SCAN+U+rVV10 (U = 1.7 eV on Mn), with Bader's analysis of the density", "program": "our DFT code", "known_error": "In our tests on over 100 crystals, our DFT code's and VASP's mean charges of an element differed by 0.01 e in the median, and by about 0.3 e at most, in perchlorates, where our DFT code's match a calculation with all the electrons."}, "notes": ["A Bader charge is not an oxidation state: in a salt it's usually smaller, and in an alloy it also counts how the atoms share the space.", "Our own script averages the atoms' charges, and gives any maximum of the density on a bond between two like atoms of a non-metal or metalloid to those atoms.", "The values leave out spin–orbit coupling.", "The remaining notes are on the crystal's structure and ground state.", "In our tests on five chlorides and bromides, the gap in r²SCAN with a U was up to 1.5 eV too narrow.", "With spin–orbit coupling a gap in r²SCAN+U+rVV10 is usually too narrow, so it needn't be nearer the real one than the gap without.", "r²SCAN+U+rVV10 can choose the wrong magnetic order, or give one to a crystal that really has none."], "values": {"mean_charges_e": {"Sr": 1.66, "Pb": 1.4, "Mn": 1.42, "Cl": -0.74}, "mean_basin_volumes_Å3": {"Sr": 18.4, "Pb": 23.0, "Mn": 14.5, "Cl": 34.6}}, "structure": {"cell": {"a": 9.207, "c": 8.392}, "sites": [["Sr", "2a", 0, 0, 0], ["Pb", "2c", 0, 0.5, 0.25], ["Mn", "2b", 0, 0, 0.5], ["Mn", "2d", 0, 0.5, 0.75], ["Cl", "8i", 0.1873, 0, 0.691], ["Cl", "8i", 0.3122, 0, 0.0597]], "relaxed_in": "r²SCAN+U+rVV10 (U = 1.7 eV on Mn)", "starting_structure": "a calculated one from the Alexandria database"}, "ground_state": {"method": "r²SCAN+U+rVV10", "program": "our DFT code", "energy_above_hull_meV_per_atom": 85, "magnetic_order": "ferrimagnetic"}, "notes_on_the_results": {"notes": ["The basins leave out 2% of the cell, where the density is under 0.001 electrons per bohr³.", "The remaining notes are on the crystal's structure and ground state.", "Its opposed Mn moments are equal, as in an antiferromagnet, and it counts as ferrimagnetic only because no symmetry relates their sites."]}, "run_times": {"this_property": ["Our DFT code, r²SCAN+U+rVV10 single point with Bader charges (12 atoms, 128 k-points, spin-polarised): 15 s on 16 vCPUs (AMD EPYC)."]}}